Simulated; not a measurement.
{"material": "amorphous AlGaO₃ on 4H-SiC", "family": "amorphous insulators on GaN and silicon carbide", "design": {"channel": "4H-SiC", "host": "Al", "guest": "Ga", "share": 0.5, "nitrogen": 0}, "what": "one cell of amorphous AlGaO₃", "formula": "Al25Ga25O75", "method": "Quenched from the melt with the learned potential PET-MAD, which also gave the vibrations, and relaxed with its cell in r²SCAN (our DFT code). The gap with vibrations is from one snapshot, so its difference from the gap at rest is noisy. A gap is at Γ. It passes over one filled level for every 20 anions, and up to as many empty ones that are spread over fewer than ten atoms. The optical permittivity is from r²SCAN in VASP.", "check_against_measurements": {"summary": "Barriers for holes were compared with 18 photoemission values from three groups, mostly of simple oxides on GaN. A change of insulator within one group's values was 0.63 eV off, against 1.03 eV for predicting no change, but among the metal oxides alone it was hardly better than predicting no change. Barriers for electrons failed the same check (1.6 eV off, no better than no change), and oxynitrides, the interface's own dipole and the other properties are unchecked.", "properties": {"barrier for holes": {"bar": "missed, with an error in a change of 0.63 eV, where 0.5 was allowed and predicting no change gives 1.03", "least_change_taken_as_resolved": "0.65 eV"}}, "failed": {"barrier for electrons": "an error in a change of 1.63 eV, against a bar of 0.50 and 1.60 for predicting no change"}}, "known_limit": "Against 12 measured cases on GaN and SiC, ten of this method's conduction edges were within about 0.8 eV, as often high as low. MgO's was about 3 eV too low, and that of an oxide of Al and Ti 1.5 eV too high. So a change in the barrier for electrons between insulators was no better than predicting none.", "caveats": ["By our own rule, a cell is partly crystallised if its cations' strongest Bragg peak is over half a perfect crystal's. Glassy ones have 0.15 to 0.4 of it, and some lie between.", "The hybrid's gaps of these glasses can miss those of real films by about 2 eV either way. Silica's is 9.9 eV against a measured 8.9 (Afanas'ev and Stesmans, 2000), and MgO's barriers on GaN are 2.3 eV for holes and 0.1 for electrons, against a measured 1.2 and 2.8 (Supardan and colleagues, 2019)."], "quench_ps": 14.4, "partly_crystallised": false, "density_g_cm3": 3.824, "optical_permittivity_zz": 2.916, "gap_ev": {"r2scan": 3.072, "hse06": 4.226, "dielectric_dependent_pbe0": 5.918, "dielectric_dependent_pbe0_with_vibrations": 5.699}, "cations": {"Al": {"anions_around": 4.24, "median_bond_angstrom": 1.793}, "Ga": {"anions_around": 4.36, "median_bond_angstrom": 1.887}}, "largest_force_left_ev_angstrom": 0.016, "structure_from_learned_potential": {"lattice_angstrom": [[11.623, 0.0, 0.0], [0.0, 11.623, 0.0], [0.0, 0.0, 11.623]], "sites_fractional": [["Al", 0.4191, 0.3883, 0.287], ["O", 0.703, 0.206, 0.7024], ["O", 0.9723, 0.8783, 0.7111], ["O", 0.2323, 0.2376, 0.6532], ["Ga", 0.385, 0.218, 0.6225], ["Al", 0.4034, 0.8645, 0.9345], ["O", 0.1215, 0.0334, 0.5245], ["Ga", 0.5694, 0.503, 0.9272], ["Ga", 0.284, 0.117, 0.0911], ["Ga", 0.9411, 0.3759, 0.5395], ["Ga", 0.158, 0.0948, 0.6728], ["O", 0.2701, 0.6147, 0.241], ["O", 0.5562, 0.9036, 0.9222], ["O", 0.5656, 0.3708, 0.2075], ["O", 0.4534, 0.3578, 0.6705], ["Al", 0.6473, 0.8418, 0.81], ["Ga", 0.5195, 0.0648, 0.9994], ["O", 0.8332, 0.5128, 0.8873], ["Al", 0.9374, 0.6833, 0.1194], ["Ga", 0.9445, 0.79, 0.8464], ["O", 0.2015, 0.249, 0.0442], ["Ga", 0.9002, 0.0181, 0.7066], ["O", 0.2115, 0.5469, 0.471], ["O", 0.9992, 0.2456, 0.184], ["O", 0.0833, 0.23, 0.4241], ["O", 0.6712, 0.9511, 0.7105], ["O", 0.0065, 0.1574, 0.9406], ["Ga", 0.0815, 0.1576, 0.2812], ["O", 0.046, 0.4659, 0.7924], ["O", 0.8941, 0.4527, 0.4078], ["Ga", 0.6504, 0.7191, 0.5682], ["O", 0.5624, 0.5988, 0.1651], ["O", 0.2388, 0.1254, 0.2559], ["Ga", 0.3243, 0.6241, 0.3925], ["O", 0.8244, 0.0486, 0.8366], ["O", 0.182, 0.795, 0.1375], ["O", 0.6556, 0.5586, 0.5676], ["O", 0.2681, 0.4945, 0.6959], ["O", 0.367, 0.7747, 0.3221], ["Al", 0.1677, 0.3957, 0.437], ["Ga", 0.0328, 0.9279, 0.4457], ["O", 0.9455, 0.8321, 0.1619], ["O", 0.9838, 0.3923, 0.0079], ["Ga", 0.5639, 0.617, 0.3225], ["Al", 0.6205, 0.9714, 0.2414], ["Al", 0.8824, 0.9653, 0.2121], ["Ga", 0.7591, 0.9513, 0.4701], ["Al", 0.6172, 0.0829, 0.7432], ["Al", 0.4657, 0.8421, 0.4096], ["Ga", 0.0565, 0.5224, 0.9449], ["O", 0.7617, 0.9663, 0.308], ["O", 0.3634, 0.6872, 0.5667], ["O", 0.3027, 0.3375, 0.4009], ["O", 0.0912, 0.3923, 0.5766], ["O", 0.0026, 0.1456, 0.6753], ["O", 0.0134, 0.5689, 0.1801], ["Al", 0.2362, 0.613, 0.6085], ["O", 0.7927, 0.6447, 0.1012], ["O", 0.6576, 0.0767, 0.5015], ["Al", 0.9968, 0.1416, 0.5191], ["Al", 0.4235, 0.7922, 0.6645], ["O", 0.6068, 0.8433, 0.1726], ["O", 0.7961, 0.2604, 0.9528], ["O", 0.4229, 0.457, 0.916], ["O", 0.673, 0.4392, 0.0224], ["Al", 0.8283, 0.4018, 0.0103], ["Al", 0.0517, 0.2601, 0.0432], ["O", 0.4506, 0.2285, 0.2978], ["Al", 0.6747, 0.4777, 0.1749], ["Al", 0.1596, 0.382, 0.7206], ["O", 0.7673, 0.8101, 0.5303], ["O", 0.3739, 0.9976, 0.0099], ["O", 0.252, 0.3433, 0.8457], ["O", 0.9876, 0.6719, 0.9656], ["Ga", 0.5612, 0.7323, 0.0793], ["O", 0.5882, 0.1469, 0.8805], ["Ga", 0.0788, 0.8857, 0.083], ["O", 0.1919, 0.5058, 0.0216], ["Al", 0.5275, 0.2275, 0.1716], ["Al", 0.3649, 0.42, 0.7819], ["O", 0.8514, 0.0457, 0.0936], ["Ga", 0.7261, 0.2122, 0.5459], ["Ga", 0.1786, 0.5049, 0.1836], ["O", 0.5225, 0.9738, 0.3616], ["O", 0.4914, 0.1053, 0.6609], ["Al", 0.9074, 0.5217, 0.7514], ["O", 0.024, 0.9027, 0.9331], ["Al", 0.0989, 0.0376, 0.917], ["Al", 0.3104, 0.7451, 0.1769], ["O", 0.7816, 0.7859, 0.87], ["Al", 0.5022, 0.0393, 0.5142], ["O", 0.596, 0.0905, 0.1457], ["Al", 0.0075, 0.7529, 0.6242], ["O", 0.8958, 0.0139, 0.529], ["O", 0.447, 0.5199, 0.3695], ["O", 0.1477, 0.0296, 0.0629], ["O", 0.8449, 0.4403, 0.6426], ["Ga", 0.6837, 0.2752, 0.8461], ["O", 0.1383, 0.7021, 0.6662], ["O", 0.5709, 0.7482, 0.7032], ["Ga", 0.297, 0.3755, 0.0091], ["O", 0.3769, 0.1274, 0.4882], ["O", 0.4036, 0.762, 0.0544], ["O", 0.6977, 0.5358, 0.3215], ["O", 0.6047, 0.6583, 0.9368], ["Ga", 0.9511, 0.4328, 0.2522], ["O", 0.874, 0.2351, 0.5025], ["O", 0.0114, 0.7836, 0.4769], ["O", 0.4499, 0.8975, 0.5513], ["Al", 0.3234, 0.1913, 0.3636], ["O", 0.6311, 0.4191, 0.7974], ["O", 0.1059, 0.4176, 0.2984], ["Al", 0.8608, 0.1161, 0.9638], ["O", 0.5691, 0.7337, 0.4261], ["O", 0.1956, 0.0374, 0.807], ["O", 0.9185, 0.6681, 0.7204], ["O", 0.3251, 0.4067, 0.1669], ["Ga", 0.744, 0.4766, 0.4569], ["O", 0.0018, 0.0123, 0.3082], ["Ga", 0.7687, 0.6478, 0.9479], ["Ga", 0.5996, 0.4247, 0.6405], ["O", 0.3675, 0.8231, 0.7976], ["O", 0.6544, 0.3481, 0.5095], ["O", 0.8187, 0.4108, 0.167], ["O", 0.4273, 0.2042, 0.0581]]}, "structure_after_r2scan": {"lattice_angstrom": [[11.958, 0.219, 0.12], [0.219, 11.665, -0.197], [0.12, -0.197, 11.272]], "sites_fractional": [["Al", 0.4135, 0.3902, 0.2901], ["O", 0.7056, 0.2005, 0.7047], ["O", 0.9626, 0.8722, 0.7072], ["O", 0.2217, 0.2386, 0.6531], ["Ga", 0.3755, 0.2205, 0.6349], ["Al", 0.4115, 0.8594, 0.9442], ["O", 0.111, 0.027, 0.519], ["Ga", 0.569, 0.5026, 0.931], ["Ga", 0.2788, 0.1138, 0.091], ["Ga", 0.9623, 0.352, 0.511], ["Ga", 0.1442, 0.0999, 0.6678], ["O", 0.2675, 0.624, 0.2449], ["O", 0.5548, 0.9111, 0.9171], ["O", 0.5607, 0.3641, 0.2069], ["O", 0.4459, 0.3629, 0.668], ["Al", 0.6541, 0.8504, 0.8069], ["Ga", 0.5155, 0.0628, 0.9962], ["O", 0.8348, 0.5091, 0.8773], ["Al", 0.9332, 0.6867, 0.1176], ["Ga", 0.9439, 0.7877, 0.8447], ["O", 0.1994, 0.2451, 0.0391], ["Ga", 0.8927, 0.0138, 0.7079], ["O", 0.214, 0.5744, 0.4772], ["O", 0.0044, 0.2582, 0.1879], ["O", 0.0604, 0.2259, 0.435], ["O", 0.6779, 0.9562, 0.705], ["O", 0.0057, 0.1523, 0.9428], ["Ga", 0.0768, 0.1592, 0.2842], ["O", 0.0481, 0.4607, 0.7907], ["O", 0.8996, 0.4401, 0.3956], ["Ga", 0.6528, 0.715, 0.568], ["O", 0.5743, 0.59, 0.1747], ["O", 0.2324, 0.1337, 0.2621], ["Ga", 0.3291, 0.64, 0.3984], ["O", 0.8247, 0.0372, 0.8477], ["O", 0.2009, 0.794, 0.1095], ["O", 0.6562, 0.556, 0.578], ["O", 0.265, 0.505, 0.701], ["O", 0.3693, 0.7821, 0.323], ["Al", 0.1764, 0.4335, 0.4393], ["Ga", 0.031, 0.9181, 0.4418], ["O", 0.9546, 0.834, 0.1659], ["O", 0.9838, 0.3904, 0.0031], ["Ga", 0.5679, 0.5979, 0.3385], ["Al", 0.6249, 0.9735, 0.2397], ["Al", 0.8832, 0.9685, 0.2159], ["Ga", 0.7515, 0.945, 0.476], ["Al", 0.6155, 0.0875, 0.7406], ["Al", 0.4717, 0.8448, 0.4063], ["Ga", 0.0548, 0.5207, 0.9478], ["O", 0.7608, 0.9653, 0.3089], ["O", 0.3658, 0.6948, 0.5741], ["O", 0.2976, 0.3486, 0.4084], ["O", 0.0967, 0.4072, 0.5695], ["O", 0.9891, 0.1405, 0.6745], ["O", 0.0106, 0.5699, 0.1725], ["Al", 0.2407, 0.631, 0.6234], ["O", 0.7933, 0.6607, 0.0958], ["O", 0.6503, 0.0749, 0.5037], ["Al", 0.9776, 0.1258, 0.5147], ["Al", 0.429, 0.8004, 0.6684], ["O", 0.6144, 0.8455, 0.1683], ["O", 0.8023, 0.2601, 0.9468], ["O", 0.4241, 0.4697, 0.9211], ["O", 0.6738, 0.4312, 0.0186], ["Al", 0.8308, 0.4029, 0.0007], ["Al", 0.0534, 0.2606, 0.0392], ["O", 0.4406, 0.2321, 0.2988], ["Al", 0.6744, 0.4587, 0.1808], ["Al", 0.1652, 0.387, 0.7143], ["O", 0.7646, 0.7991, 0.5186], ["O", 0.3755, 0.9943, 0.0208], ["O", 0.2642, 0.3458, 0.8424], ["O", 0.9868, 0.6718, 0.9613], ["Ga", 0.5743, 0.7219, 0.0913], ["O", 0.5898, 0.1509, 0.8857], ["Ga", 0.0847, 0.8799, 0.0825], ["O", 0.1881, 0.4994, 0.0206], ["Al", 0.5193, 0.2248, 0.1699], ["Al", 0.3642, 0.4349, 0.7864], ["O", 0.8541, 0.0554, 0.1031], ["Ga", 0.7225, 0.2083, 0.5433], ["Ga", 0.1792, 0.5148, 0.1855], ["O", 0.5233, 0.9749, 0.36], ["O", 0.488, 0.1123, 0.6672], ["Al", 0.9147, 0.5134, 0.7377], ["O", 0.0256, 0.8987, 0.9323], ["Al", 0.097, 0.0301, 0.9162], ["Al", 0.3166, 0.745, 0.1749], ["O", 0.7818, 0.7839, 0.8618], ["Al", 0.4984, 0.0439, 0.5144], ["O", 0.5919, 0.0899, 0.1445], ["Al", 0.01, 0.7474, 0.6198], ["O", 0.8871, 0.0015, 0.5302], ["O", 0.4409, 0.5214, 0.3748], ["O", 0.1458, 0.0265, 0.0662], ["O", 0.8595, 0.433, 0.6192], ["Ga", 0.6819, 0.2758, 0.8528], ["O", 0.1381, 0.7191, 0.6788], ["O", 0.5737, 0.7595, 0.7048], ["Ga", 0.2964, 0.3674, 0.0102], ["O", 0.3732, 0.1322, 0.4916], ["O", 0.4212, 0.7572, 0.0615], ["O", 0.6951, 0.5108, 0.3362], ["O", 0.6106, 0.6537, 0.9382], ["Ga", 0.9567, 0.4291, 0.2403], ["O", 0.8628, 0.2234, 0.4908], ["O", 0.0178, 0.7738, 0.4674], ["O", 0.4514, 0.9034, 0.5538], ["Al", 0.3171, 0.2007, 0.3696], ["O", 0.6274, 0.4152, 0.7949], ["O", 0.1099, 0.4305, 0.302], ["Al", 0.8632, 0.1178, 0.9683], ["O", 0.5652, 0.7288, 0.4292], ["O", 0.1884, 0.0372, 0.7994], ["O", 0.9253, 0.6583, 0.7086], ["O", 0.3231, 0.4099, 0.1685], ["Ga", 0.7609, 0.4647, 0.4749], ["O", 0.9978, 0.0163, 0.3118], ["Ga", 0.7689, 0.6474, 0.939], ["Ga", 0.5883, 0.424, 0.6378], ["O", 0.3681, 0.8198, 0.8061], ["O", 0.6548, 0.3454, 0.5099], ["O", 0.8212, 0.4157, 0.1596], ["O", 0.4197, 0.2038, 0.056]]}, "run_times": ["r²SCAN and HSE06 on the channel's crystal in our DFT code (8 atoms): 8 s on 16 vCPUs (Intel Xeon).", "melt, quench and vibrations of the glass with PET-MAD, 6 runs (125 atoms): 2,563 to 3,198 s each on 4 vCPUs (AMD EPYC).", "r²SCAN relaxation of the glass in our DFT code, 6 runs (125 atoms): 83 to 258 s each on 16 vCPUs (AMD EPYC).", "levels of the glass in our DFT code, once with HSE06 and twice with dielectric-dependent PBE0, 6 runs (125 atoms): 264 to 330 s each on 16 vCPUs (AMD EPYC).", "melt and quench of the insulator on the channel with PET-MAD, 10 runs (295 atoms): 912 to 1,939 s each on 16 vCPUs (AMD EPYC, Intel Xeon).", "r²SCAN relaxation of the stack in our DFT code, 10 runs (391 atoms): 160 to 506 s each on 16 vCPUs (AMD EPYC, Intel Xeon)."]}